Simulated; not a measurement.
{"property": "capture of carriers at a defect's level", "host": "α-Al₂O₃", "formula": "Al2O3", "space_group": "R-3c", "defect": "Zn on a site of Al next to a vacancy of Al", "symbol": "Zn_Al–v_Al", "level": "(0/-1)", "series": ["Capture at the levels of Zn_Al–v_Al in α-Al₂O₃", "Capture at the (0/-1) level of Zn_Al in α-Al₂O₃, alone and with a neighbouring defect", "Capture at the (0/-1) level of v_Al in α-Al₂O₃, alone and with a neighbouring defect"], "method": "Every value is calculated by DFT, and not measured, in our plane-wave PAW DFT code. Each is under its method's name: the screened hybrid HSE06; DD-r²SCAN, which is r²SCAN with a share of 1/ε∞ = 0.322 of unscreened exact exchange; the middle-range hybrid HISS; or plain r²SCAN, whose gap is too narrow. The cell has 190 sites, on r²SCAN's lattice, with one mean-value k-point and smooth cutoffs centred on 510 eV (HSE06 and HISS) and 540 eV (DD-r²SCAN and r²SCAN). Each charge's start came from a search of many sites, shapes and spins in r²SCAN and HSE06, on an earlier build. HSE06 relaxed those starts. To find two states that a downhill path joins, one charge's structure is then given the other charge and relaxed. Each method relaxed both states at those spins, and followed each along the line through the minima, with closed shells kept unpolarised. Lower electronic states were searched for at both minima's structures, and not at the other points. The points take a looser SCF tolerance than the default, which moved a test's energy by under 0.2 meV. Where the carrier leaves its orbital on the defect, the difference of the two curves is extended as a straight line. Levels have Kumagai and Oba's correction (Phys. Rev. B 89, 195205), and count from that method's own band edges. The ions beyond the cell are added, as a second vibration that a point charge displaces, to the relaxation energies, Huang–Rhys factors, light, barriers and cross-sections. Cross-sections follow Alkauskas, Yan and Van de Walle (Phys. Rev. B 90, 075202), on each method's anharmonic curves. All take HSE06's electron–phonon coupling with the bands within 26 meV of the edge, uncorrected for the cell's charge, and a point charge's Sommerfeld factor at HSE06's harmonic mean mass. That analysis is by our own code. There is no spin–orbit coupling, dispersion term, vibrational entropy or narrowing of the gap by vibrations.", "lab_check": {"result": "This kind missed most of the marks that were set before it was compared with measurements. Only its levels passed. The figures are HSE06's, mostly for Si, Ge and GaN, and no gate oxide or silicon nitride was checked.", "levels": "Passed in HSE06 and DD-r²SCAN, and missed in the other two. 55 of 57 were found, and missed by 0.13 eV on average (10% of the gap), and by up to 0.67. DD-r²SCAN's missed by 0.13, HISS's by 0.18 and r²SCAN's by 0.28. Differences within a host missed by 0.14 eV, which is 90% of their mean size, though those over 0.2 eV had the right sign in 93% of pairs. The only three in oxides (Ga₂O₃ and ZnO) were all about 0.4 eV too shallow (34 to 71% of their depth). HSE06's gaps of GaN and AlN are 8% too narrow, and the other hybrids' 5 to 16% too wide. Oxides' gaps may be further off.", "relaxation_energies": "Missed. 20 were too large by 0.17 eV on average (53% of the measured mean), as an offset and not a factor, and the other hybrids' were larger still. In GaN about 0.07 eV of that comes from how the measured ones are defined. Changes within a host were good to 28%, and those over 0.1 eV had the right sign in 96% of pairs. Ten phonon energies were 37% too low, largely as they leave out the ions beyond the cell.", "light": "Missed. All 16 energies were too low, by 0.45 eV on average (17%; DD-r²SCAN's missed by 12% and HISS's by 11%) and by up to 1.3 in ZnO, though changes over 0.2 eV within a host all had the right sign. Ten widths in GaN were within 11% on average, but their order was unreliable.", "cross_sections": "Missed badly. 30 of 44 got a value. The 16 that release under three times their relaxation energy were off by a median factor of 10, and by up to 10⁵. The other 14 were off by a median factor of about 6,000, and by up to 10¹⁰ or more, nearly all too low, as were all 7 at attractive centres.", "barriers": "Missed. The cross-sections' own had a value for only 11, which missed by 0.02 eV on average, or as much as their size. Of the 16 classical barriers on the curves, 8 were under 0.1 eV, and the rest were 0.12 to 2.3 eV. So a high barrier or a small cross-section here doesn't show that the real capture is slow."}, "known_error": "A random sample, of 69 levels of 25 defects, was repeated in HSE06 in a cell about twice as large, at one k-point. In gaps over 2 eV the levels moved by 0.3% of the gap on average, the relaxation energies by 1.5% of their mean and the barriers by 5% of theirs. In narrower gaps those were 1.3%, 7% and 27%, the last mostly in a few cases. Cross-sections typically moved under twofold, but at worst by over 10⁵ (in Ge). By the later, fuller set of those repeats, about one in nine distances between the minima, and one in seven Huang–Rhys factors, moved by 10% or more. Searching 26 crossings in all coordinates changed their barriers by about 20% of their mean, and lowered 5 by over 0.1 eV. In a small cell, VASP's HSE06 repeated 172 sums of the two relaxation energies to 0.3% of their mean in the wider gaps, and to 0.5% in the narrower. In one more it ended in another electronic state, and was 55% higher. A barrier that rests on an extended curve is rough. Searching 61 defects again, with three times the random moves, found a lower state at 7 of their 183 stable charges (4%).", "definitions": "Q is the mass-weighted distance along the straight line from the higher charge's minimum (x = 0) to the lower's (x = 1). A charge's relaxation energy is its energy at the other's structure above its own minimum. Its phonon energy is from the cell's curvature along Q about that minimum, and its Huang–Rhys factor counts the phonons in its relaxation. A barrier on the curves is the least classical energy at which the two states meet, with the carrier at its band's edge. Tunnelling or a crossing off the line can make a real activation energy far lower, and a repulsive centre's field adds to it. Marcus's is (released − λ)²/4λ, for the mean relaxation energy λ, where the two are within twofold. A capture is inverted if it releases more than the final charge's relaxation energy. Light's energies are vertical ones, between the level and that band's edge. They're given where they lie in the gap and both charges keep the carrier on the defect, and don't show that it glows. A width is at half height, for a Gaussian. It takes one vibration along the line for all those in the cell, and so is narrower than they would give wherever soft and stiff ones both take part. A cross-section is for direct capture by many phonons alone, into one final structure, and is the coefficient over √(3kT/m), with the density-of-states mass. It leaves out capture through excited or hydrogen-like states, other vibrations, Auger capture and light, so a real one can be far larger. The carrier is taken to be in its band, though many oxides trap holes by themselves. A host's atom between the sites, with an empty site beside it, has sometimes just swung aside by about 1 Å, with its bonds whole. A small v is a vacancy.", "notes_with_values_in_HSE06_unless_they_name_another_method": ["Some of these results are doubtful; see the notes after them."], "band_gap_eV": {"HSE06": 8.11, "DD-r²SCAN": 10.15, "HISS": 9.45, "r²SCAN": 7.15}, "level_above_valence_band_eV": {"HSE06": 1.44, "DD-r²SCAN": 2.52, "HISS": 1.98, "r²SCAN": 0.77}, "distance_between_the_minima_u½Å": {"HSE06": 1.64, "DD-r²SCAN": 1.86, "HISS": 1.83, "r²SCAN": 1.15}, "longest_move_of_an_atom_Å": {"HSE06": 0.15, "DD-r²SCAN": 0.18, "HISS": 0.18, "r²SCAN": 0.11}, "part_of_each_relaxation_energy_from_ions_beyond_the_cell_eV": 0.39, "states": [{"charge": 0, "net_spin_μB": 4, "structure_in_HSE06": "One Zn lies on a 6-fold site of Al, with 6 O at 1.91 to 2.28 Å. A 6-fold site of Al is empty, 3.65 Å from the Zn.", "relaxation_energy_eV": {"HSE06": 1.12, "DD-r²SCAN": 1.59, "HISS": 1.59, "r²SCAN": 0.6}, "phonon_energy_meV": {"HSE06": 55, "DD-r²SCAN": 56, "HISS": 56, "r²SCAN": 44}, "Huang_Rhys_factor": {"HSE06": 17.0, "DD-r²SCAN": 25.0, "HISS": 25.0, "r²SCAN": 8.2}}, {"charge": -1, "net_spin_μB": 3, "structure_in_HSE06": "One Zn lies on a 6-fold site of Al, with 6 O at 1.92 to 2.18 Å. A 6-fold site of Al is empty, 3.62 Å from the Zn.", "relaxation_energy_eV": {"HSE06": 1.19, "DD-r²SCAN": 1.69, "HISS": 1.69, "r²SCAN": 0.72}, "phonon_energy_meV": {"HSE06": 59, "DD-r²SCAN": 60, "HISS": 61, "r²SCAN": 54}, "Huang_Rhys_factor": {"HSE06": 17.0, "DD-r²SCAN": 25.0, "HISS": 25.0, "r²SCAN": 9.7}}], "electron_capture": {"reaction": "Zn_Al–v_Al(0) + e⁻ → Zn_Al–v_Al(-1)", "centre": "neutral", "energy_released_eV": {"HSE06": 6.68, "DD-r²SCAN": 7.63, "HISS": 7.46, "r²SCAN": 6.38}, "barrier_rests_on_an_extended_curve_in": "DD-r²SCAN, HISS and r²SCAN", "barrier_on_the_curves_eV": {"HSE06": "not found, as the level stops moving", "DD-r²SCAN": "over 2.5", "HISS": "over 2.5", "r²SCAN": "over 2.5"}, "Marcus's_barrier_eV": {"HSE06": "over 2.5", "DD-r²SCAN": "over 2.5", "HISS": "over 2.5", "r²SCAN": "over 2.5"}, "emitted_light_eV": {"HSE06": 5.48, "DD-r²SCAN": 5.93, "HISS": 5.77, "r²SCAN": 5.66}, "its_width_at_0_K_eV": {"HSE06": 0.56, "DD-r²SCAN": 0.75, "HISS": 0.75, "r²SCAN": 0.55}, "absorbed_light_that_frees_the_carrier_eV": {"HSE06": 7.79, "DD-r²SCAN": 9.22, "HISS": 9.05, "r²SCAN": 6.98}, "direct_multiphonon_cross_section_at_300_K_cm²": {"DD-r²SCAN": "under 1e-24", "HISS": "under 1e-24", "r²SCAN": "under 1e-24"}, "in_HSE06": {"coupling_eV_per_u½Å": 0.0028, "coupling_taken_at": "Zn_Al–v_Al(0)", "Sommerfeld_factor_at_300_K": 1.0}}, "hole_capture": {"reaction": "Zn_Al–v_Al(-1) + h⁺ → Zn_Al–v_Al(0)", "centre": "attractive", "energy_released_eV": {"HSE06": 1.44, "DD-r²SCAN": 2.52, "HISS": 1.98, "r²SCAN": 0.77}, "barrier_rests_on_an_extended_curve_in": "HSE06, DD-r²SCAN, HISS and r²SCAN", "barrier_on_the_curves_eV": {"HSE06": 0.01, "HISS": 0.03, "r²SCAN": 0.02}, "Marcus's_barrier_eV": {"HSE06": 0.02, "DD-r²SCAN": 0.12, "HISS": 0.02, "r²SCAN": 0.0}, "emitted_light_eV": {"HSE06": 0.32, "DD-r²SCAN": 0.93, "HISS": 0.39, "r²SCAN": 0.17}, "its_width_at_0_K_eV": {"DD-r²SCAN": 0.72}, "absorbed_light_that_frees_the_carrier_eV": {"HSE06": 2.63, "DD-r²SCAN": 4.22, "HISS": 3.67, "r²SCAN": 1.49}, "doubts_on_the_cross_section": "The coupling along the line is very weak, as it is where symmetry forbids it, so other vibrations, or a band just past the edge, may carry the capture. An attractive centre often captures much faster through its hydrogen-like states.", "direct_multiphonon_cross_section_at_300_K_cm²": {"HSE06": 1.2e-16, "DD-r²SCAN": 6.8e-18, "HISS": 8.8e-17, "r²SCAN": 6.8e-17}, "its_range_among_the_hybrids_in_decades": 1.2, "in_HSE06": {"coupling_eV_per_u½Å": 0.0012, "coupling_taken_at": "Zn_Al–v_Al(0)", "Sommerfeld_factor_at_300_K": 15.0, "coefficient_at_300_K_cm³_per_s": 9.2e-10, "cross_section_cm²": {"150 K": 2.3e-16, "450 K": 7.6e-17}, "its_activation_energy_near_300_K_eV": -0.03}}, "agreement_between_methods": {"the_level_lies": {"in the gap's lower half": "HSE06, DD-r²SCAN, HISS and r²SCAN"}, "the_lower_barrier_on_the_curves_is": {"the hole's": "DD-r²SCAN, HISS and r²SCAN"}, "the_electron's_capture_is": {"inverted": "HSE06, DD-r²SCAN, HISS and r²SCAN"}, "the_hole's_capture_is": {"inverted": "HSE06, DD-r²SCAN, HISS and r²SCAN"}, "range_of_λ_among_the_hybrids_as_percent_of_its_mean": 33}, "atoms_in_HSE06": {"orbital_that_takes_the_carrier": "By Löwdin's projections at x = 0.5 and one k-point, which can make like atoms differ, it has 60% on O11 (mostly p) and 9% on O13 (mostly p), and 3% on the half of the atoms that is furthest from the defect.", "bonds_and_near_distances_that_change_most_Å_from_0_to_-1": ["O1–O8 3.823 → 3.969", "O1–Zn1 2.278 → 2.143", "Al1–O11 1.974 → 1.840", "Al2–O11 1.916 → 1.783", "O1–O5 2.614 → 2.745", "Al2–O9 1.887 → 2.006", "Al1–O12 1.874 → 1.978", "O1–O6 3.021 → 3.123", "O11–Al3 1.868 → 1.770"], "shortest_distances_between_a_vacancy's_neighbours_Å": ["O–O 2.63 → 2.67 (2.53 in the perfect crystal)", "O–O 2.65 → 2.66 (2.53 in the perfect crystal)", "O–O 2.61 → 2.75 (2.73 in the perfect crystal)", "O–O 2.71 → 2.68 (2.53 in the perfect crystal)", "O–O 2.72 → 2.75 (2.62 in the perfect crystal)", "O–O 2.80 → 2.82 (2.62 in the perfect crystal)"], "columns": "atom | place at x = 0, in Å from the defect's middle | move to x = 1, in Å | moments at x = 0 and 1, in μB | Bader charges likewise", "nearest_atoms": ["Zn1 | 1.21 -0.69 1.18 | -0.01 0.00 -0.04 | 0.05 0.05 | 1.39 1.40", "O1 | -0.36 -0.75 -0.47 | 0.08 -0.08 0.07 | 0.73 0.71 | -1.02 -1.03", "O2 | 2.98 -0.80 1.87 | -0.01 0.00 0.00 | 0.01 0.01 | -1.63 -1.63", "O3 | 0.16 -2.16 1.84 | 0.00 -0.01 0.02 | 0.03 0.02 | -1.62 -1.62", "O4 | 0.38 0.94 1.82 | 0.00 0.01 0.01 | 0.03 0.02 | -1.62 -1.62", "O5 | -1.91 -0.64 -2.57 | -0.04 -0.02 -0.01 | 0.11 0.06 | -1.62 -1.66", "O6 | -3.07 0.57 -0.31 | -0.01 0.00 0.00 | 0.73 0.73 | -1.05 -1.06", "O7 | -0.37 2.37 -0.32 | 0.00 0.02 0.01 | 0.73 0.72 | -1.05 -1.06", "O8 | -1.94 2.00 -2.61 | -0.04 0.02 0.02 | 0.04 0.02 | -1.68 -1.69", "O9 | 1.93 -1.98 -0.39 | -0.01 0.03 -0.02 | 0.04 0.09 | -1.65 -1.60", "O10 | 1.88 0.63 -0.43 | 0.04 0.01 0.02 | 0.03 0.01 | -1.65 -1.67", "O11 | 0.41 0.64 -2.68 | -0.06 0.05 0.07 | 0.74 0.02 | -1.04 -1.69", "Al1 | -1.26 0.69 -3.74 | 0.07 0.00 0.11 | 0.01 0.00 | 2.59 2.59", "Al2 | 1.20 -0.72 -1.59 | -0.07 0.12 -0.08 | 0.02 0.01 | 2.59 2.59", "Al3 | 1.23 2.15 -3.41 | -0.04 -0.10 0.04 | 0.01 0.00 | 2.59 2.58", "O12 | -2.87 0.80 -4.69 | 0.01 0.01 0.01 | 0.00 0.00 | -1.72 -1.72", "O13 | 1.90 0.80 -4.66 | 0.05 0.01 -0.07 | 0.10 0.00 | -1.65 -1.73"]}, "curves_in_HSE06": {"columns": "x | Q in u½Å | the cell's energy in eV above its own minimum, of Zn_Al–v_Al(0) | of Zn_Al–v_Al(-1). Brackets mark a point that the curve leaves out, as one charge's electrons are changing their state there or before it, and a dash one that wasn't obtained.", "points": ["-1.58 | -2.60 | 2.606 | –", "-1.17 | -1.92 | 1.405 | –", "-0.78 | -1.27 | 0.607 | (1.735)", "-0.39 | -0.64 | 0.149 | 1.177", "0.00 | 0.00 | 0.000 | 0.797", "0.25 | 0.41 | 0.059 | 0.531", "0.50 | 0.82 | 0.228 | 0.261", "0.75 | 1.23 | 0.480 | 0.069", "1.00 | 1.64 | (0.724) | 0.000", "1.36 | 2.23 | (0.992) | 0.154", "1.71 | 2.80 | – | 0.613", "2.06 | 3.37 | – | 1.413", "2.41 | 3.96 | – | 2.614"]}, "host_crystal": {"primitive_cell_Å": ["-4.7596 0.0000 0.0000", "2.3798 -4.1219 0.0000", "-2.3798 1.3740 4.3321"], "supercell_matrix": [[-2, -3, -1], [0, 2, -1], [3, 0, -1]], "nearest_image_Å": 12.7, "means_over_directions_in_r²SCAN": {"optical_permittivity": 3.1, "static_permittivity": 10.1, "mean_longitudinal_optical_phonon_meV": 108}, "masses_of_one_band_and_valley_in_HSE06": {"electron": {"density_of_states": 0.38, "harmonic_mean": 0.38}, "hole": {"density_of_states": 2.1, "harmonic_mean": 0.9}}}, "notes_on_the_results": {"notes_with_values_in_HSE06_unless_they_name_another_method": ["The search for starts, in HSE06 or r²SCAN, met a state well under its own lowest Zn_Al–v_Al(0), at this charge or another, in which the host had rearranged further or another defect had formed. That state wasn't taken as a start.", "In the search for starts Zn_Al–v_Al(0) had another spin within 0.1 eV, so its spin is undecided.", "In the search for starts Zn_Al–v_Al(-1) had another spin within 0.1 eV, so its spin is undecided.", "When the lowest Zn_Al–v_Al(0) was given an electron, it relaxed to a state 0.11 eV above the lowest Zn_Al–v_Al(-1).", "In HSE06 the level stops moving along the line before it reaches the conduction band. An excited state, which an extended curve may follow, or other motions could still take it there, so this doesn't show that electrons are captured slowly.", "In HSE06 the carrier moves to other atoms on the way to the conduction band, and the curves follow it. Its first orbital might still reach the band.", "In HSE06 the carrier changes its orbital on the defect between the minima. The curves keep to one orbital, so barriers beyond that change are less sure."]}, "run_times": ["HSE06 relaxation and search for lower electronic states in our DFT code, 4 runs (189 atoms): 27 to 41 s each on one H100.", "HSE06 in our DFT code: both charges' relaxations, the points of both curves, and the searches for lower electronic states (189 atoms): 215 s on one H100.", "HSE06 relaxation of the perfect supercell, and band edges in the primitive cell, in our DFT code (190 atoms): 22 s on one H200.", "HSE06 electron–phonon couplings with the band edges in our DFT code (189 atoms): 157 s on one H100.", "DD-r²SCAN in our DFT code: both charges' relaxations, the points of both curves, and the searches for lower electronic states (189 atoms): 391 s on one H100.", "DD-r²SCAN relaxation of the perfect supercell, and band edges in the primitive cell, in our DFT code (190 atoms): 14 s on one H200.", "HISS in our DFT code: both charges' relaxations, the points of both curves, and the searches for lower electronic states (189 atoms): 289 s on one H100.", "HISS relaxation of the perfect supercell, and band edges in the primitive cell, in our DFT code (190 atoms): 28 s on one H200.", "r²SCAN in our DFT code: both charges' relaxations, the points of both curves, and the searches for lower electronic states (189 atoms): 1,029 s on 32 vCPUs (AMD EPYC 9755).", "r²SCAN relaxation of the perfect supercell, and band edges in the primitive cell, in our DFT code (190 atoms): 12 s on 32 vCPUs (AMD EPYC)."]}